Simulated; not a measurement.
{"formula": "La2Pd5Pt5", "space_group": "Pmmm", "property": "orbital make-up of the electronic states", "method": {"name": "r²SCAN, with Löwdin's projections of the states", "program": "our DFT code", "known_error": "In our tests on 61 crystals, our DFT code and VASP agreed within 0.05 eV on a centre and 1 point on a share nine times in ten, but another choice of orbitals often changes a share by 10 to 60% of itself, and typically moves a centre by 0.1 eV, or by 0.3 for an early metal's d and 0.7 for a metal's p."}, "notes": ["Our DFT code projects the states on free atoms' orbitals, made orthogonal by Löwdin's method, and our own script averages over energy, so counts and shares are approximate.", "A shell's centre is the mean energy of the middle 80% of its filled states, over all its element's atoms, and its marks are the means around their 10% and 90% points. Its count includes its share of the bonds, so a formally empty shell has one too.", "Energies are from the Fermi level, and states are counted down to −12 eV, or −17 for La 5d. A shell may have gaps between its marks, so its centre is a mean and needn't be a level. Weight in a distant band can pull a mark far out, and the centre too.", "Densities of states are of both spins, and are converged to about 5%, except beside narrow peaks and in dips. Those at the Fermi level are averaged over about 0.1 eV, so beside a steep edge they take in its tail.", "The rest of the states lies in shells that aren't named, such as most elements' outer s, or in no orbital, as between the atoms. Most metals' empty p shells aren't projected on, so their neighbours' counts and shares take in part of that weight.", "The d shell of La is wide enough to take in part of the neighbours' states, so its weight in the filled states and at the Fermi level can be too high.", "The f shell of La is empty in the free atom, so its count is mixed in from other states, and its weight in the filled states and at the Fermi level depends much on the projection.", "These states are calculated without spin–orbit coupling, which would split Pt 5d."], "structure": {"cell": {"a": 4.453, "b": 5.36, "c": 9.294}, "sites": [["La", "1a", 0, 0, 0], ["La", "1g", 0, 0.5, 0.5], ["Pd", "1d", 0.5, 0, 0.5], ["Pd", "2q", 0, 0, 0.3312], ["Pd", "2r", 0, 0.5, 0.1671], ["Pt", "1f", 0.5, 0.5, 0], ["Pt", "4v", 0.5, 0.2491, 0.2492]], "relaxed_in": "r²SCAN", "starting_structure": "a calculated one from the Alexandria database"}, "values": {"filled_shells": {"La 5d": {"electrons_per_atom": 1.9, "centre_eV": -3.1, "lower_mark_eV": -5.4, "upper_mark_eV": -0.9}, "La 4f": {"electrons_per_atom": 0.2, "centre_eV": -2.25, "lower_mark_eV": -4.6, "upper_mark_eV": -0.6}, "Pd 4d": {"electrons_per_atom": 9.2, "centre_eV": -2.89, "lower_mark_eV": -5.0, "upper_mark_eV": -1.1}, "Pt 5d": {"electrons_per_atom": 9.0, "centre_eV": -3.22, "lower_mark_eV": -5.3, "upper_mark_eV": -1.0}}, "states_at_the_fermi_level_per_eV_per_atom": 0.74, "mean_states_per_eV_per_atom_in_ranges_from_the_fermi_level": {"−1.5 to 0 eV": 1.02, "−0.3 to 0 eV": 0.68, "0 to 0.3 eV": 0.69, "0 to 1.5 eV": 0.42}, "shares_at_the_fermi_level_percent": {"Pt 5d": 46, "Pd 4d": 37, "La 5d": 4, "La 4f": 1, "the rest": 12}, "states_at_the_fermi_level_per_eV_per_atom_of_its_element": {"La 5d": 0.19, "La 4f": 0.037, "Pd 4d": 0.66, "Pt 5d": 0.82}}, "ground_state": {"method": "r²SCAN", "program": "our DFT code", "energy_above_hull_meV_per_atom": 0, "magnetic_order": "none"}, "notes_on_the_results": {"notes": ["Within 1.5 eV of the Fermi level the density of states, per eV and atom and averaged over about 0.1 eV, is highest (2.20) at the lower end of that range. Within 1.5 eV of the Fermi level it is lowest (0.28) at +1.05 eV."]}, "run_times": {"this_property": ["Our DFT code, r²SCAN single point with density of states (12 atoms, 224 k-points, 1,260-point k-mesh for the density of states): 41 s on 16 vCPUs (AMD EPYC)."]}}